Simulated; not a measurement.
{"material": "amorphous SiO₂/largely crystalline HfO₂ with an oxide layer of 50% Mo and 50% Ti", "family": "dipole layers between amorphous silica and largely crystalline hafnia", "design": {"dopant": "Mo", "codopant": "Ti", "share": 50}, "added_cations_1e14_per_cm2": {"Mo": 3.63, "Ti": 3.63}, "method": "Learned potentials made this structure. NEP89 quenched the two films, and PET-MAD relaxed them, and then, with every mass set to 25 u, melted the middle of the stack at 5000 K, held it at 3200 K for 4.5 ps, cooled it to 1400 K in 9 ps and then to 100 K, and relaxed it. r²SCAN at 500 eV (PAW, Γ point, dipole correction) then relaxed it for up to 12 steps, towards 0.12 eV/Å. Atoms tagged 0 stayed where the potentials put them, and those tagged 2 moved as one body. The undoped stacks' and crystalline oxides' values were calculated beforehand in the DFT code, with the same PAW files. A threshold shift is the vacuum step of a blank, which is the same stack with a layer of HfO₂, less this stack's.", "check_against_measurements": "This method missed its check: for six elements, differences between mean shifts were 0.32 V off, where 0.25 was allowed and predicting no change gives 0.44. That supports a large change's direction, and not its size. The other quantities are unchecked. No measured shift was compared for Mo. Measured with Ti alone, in other stacks: about +0.25 V for 1 nm of its oxide (Maeng et al., Applied Physics Letters 96, 082905, 2010).", "limits": "There is no silicon channel, gate metal or fixed charge, and the layer was put at the interface by hand. The potentials have no explicit long-range electrostatics. PET-MAD's energies favour large dipoles more than r²SCAN's do, so it probably exaggerates differences between layers. The slab's free faces can set its gap. The melt's height is fixed by an assumed volume for each oxide, which the added thickness mostly repeats.", "note": "This is one small glass. Its step scatters from glass to glass by 0.6 to 1.2 V, depending on the layer, so only the mean of many is a prediction. A state's shares are as the DFT code divides it among the atoms, and another division would give other shares.", "zero_of_the_shifts": "The blank only adds HfO₂ to HfO₂, which should shift nothing, yet its vacuum step lies 0.26 ± 0.05 V from that of the stack with no layer, for an unknown cause. So the zero of these shifts is unsure by about that much, and those from the blank were mostly more negative than the measured ones.", "threshold_shift_of_all_cells_V": {"mean": -0.268, "standard_error": 0.067, "cells": 127, "mean_from_the_stack_with_no_layer": -0.002}, "r2SCAN": {"vacuum_step_hafnia_less_silica_eV": -1.241, "slab_gap_eV": 2.321, "highest_filled_state_shares": {"O": 0.94, "Si": 0.0, "Hf": 0.05, "Ti": 0.0, "Mo": 0.0}, "lowest_empty_state_shares": {"O": 0.38, "Si": 0.0, "Hf": 0.02, "Ti": 0.02, "Mo": 0.57}, "threshold_shift_V": 0.273, "largest_force_left_eV_per_angstrom": 0.072, "dopants": {"Mo": {"effective_coordination_number": 3.9, "oxygen_bond_angstrom": 1.799, "share_of_its_oxygens_on_Si": 0.06, "share_of_its_oxygens_on_Hf": 0.44}, "Ti": {"effective_coordination_number": 4.44, "oxygen_bond_angstrom": 1.875, "share_of_its_oxygens_on_Si": 0.12, "share_of_its_oxygens_on_Hf": 0.59}}, "Si_O_Si_bridges": 45, "oxygens_on_one_Si": 6, "O_O_bonds": 0}, "structure_from_the_learned_potentials": {"cell_angstrom": [10.5, 10.5, 30.0], "elements": "O O O Si O O Si O O Si Si Si O O Si Si O Si O Si O Si Si Si O O Si O Si O O O Si Si O O Si O O Si O O Si O O O O O O O O O O Si O Si Si O O Si O O O O O O O O Si O O O O Hf Hf O O O O O O O O Hf Hf O O Hf O O O Hf O O O O Hf Hf O O O O Hf O Hf O O O Hf O Hf Hf O O O O O Hf Hf Hf O O O Hf Hf O O Hf O Hf O O O Hf O Hf O O O O Hf O Hf O O O O O O Ti O O Ti O O O O O O Mo O Mo O Mo O O O Mo O O Ti Ti", "tags": "0110111100111100010000100000110111010111101111010000110011100111100010102121122122212112121111111122221112222122121112211221221112222211211222111111111111111111111111111111", "positions_angstrom": [[9.99, 1.163, 5.39], [6.697, 1.117, 10.813], [3.963, 8.612, 13.049], [6.334, 0.602, 7.18], [10.089, 8.147, 9.38], [7.263, 5.039, 13.311], [7.75, 3.921, 12.223], [10.354, 8.783, 11.966], [8.33, 4.993, 7.883], [7.31, 4.896, 9.147], [0.126, 1.709, 9.288], [4.536, 9.088, 9.708], [8.512, 9.793, 10.619], [0.495, 2.818, 10.404], [10.016, 8.405, 7.771], [2.273, 7.023, 7.0], [2.165, 5.665, 6.102], [6.572, 7.315, 10.875], [5.89, 4.426, 8.466], [10.462, 2.546, 6.18], [2.137, 4.033, 8.172], [7.879, 7.685, 5.957], [2.231, 5.073, 11.684], [8.198, 4.75, 6.266], [9.816, 9.944, 7.27], [5.176, 10.099, 6.628], [4.969, 8.501, 6.85], [7.59, 0.715, 6.162], [6.601, 1.105, 12.429], [6.847, 6.42, 9.564], [8.616, 7.689, 7.395], [4.613, 2.553, 14.824], [0.239, 2.957, 12.022], [9.328, 8.409, 10.792], [2.608, 6.528, 8.525], [9.343, 3.689, 12.392], [9.007, 10.452, 5.945], [0.156, 1.481, 12.689], [7.611, 4.177, 10.581], [7.795, 0.486, 9.85], [2.689, 0.2, 11.87], [3.49, 7.952, 6.406], [4.282, 7.012, 12.956], [8.125, 7.468, 11.399], [9.051, 1.437, 9.564], [5.151, 0.513, 12.844], [8.546, 9.016, 5.193], [6.84, 2.674, 12.747], [6.987, 0.029, 8.545], [0.841, 7.789, 7.05], [8.214, 6.169, 5.423], [1.482, 3.083, 5.819], [5.825, 8.781, 10.659], [3.751, 10.216, 13.015], [6.249, 7.796, 6.112], [5.566, 3.624, 7.068], [2.305, 5.168, 9.337], [5.475, 6.668, 11.887], [1.259, 0.494, 9.557], [2.477, 4.132, 6.587], [10.492, 2.224, 7.762], [7.785, 0.251, 13.118], [4.075, 0.185, 9.554], [2.976, 8.734, 10.195], [2.917, 6.189, 12.625], [5.664, 2.043, 7.38], [4.088, 3.887, 6.439], [4.992, 8.235, 8.439], [2.592, 10.359, 10.278], [6.736, 4.058, 6.019], [3.334, 4.629, 10.512], [9.41, 3.754, 5.836], [3.592, 0.428, 22.793], [3.183, 2.189, 18.834], [2.18, 5.685, 23.278], [2.135, 4.279, 15.332], [2.576, 2.78, 20.823], [8.801, 2.186, 24.757], [8.803, 9.182, 24.759], [2.313, 5.459, 21.125], [1.065, 0.435, 22.992], [6.316, 3.936, 22.993], [0.743, 9.186, 24.804], [9.276, 0.83, 20.779], [10.097, 0.434, 24.385], [1.555, 3.402, 18.599], [4.815, 8.479, 20.717], [2.181, 9.185, 23.278], [9.804, 0.762, 16.713], [8.802, 5.686, 24.76], [10.412, 2.363, 21.414], [1.201, 9.716, 19.568], [7.706, 2.187, 21.239], [4.862, 6.015, 20.609], [8.274, 0.706, 18.99], [10.187, 9.476, 20.922], [3.164, 7.232, 20.546], [6.661, 0.33, 17.687], [8.844, 7.429, 22.8], [3.551, 9.183, 24.751], [8.845, 0.43, 22.802], [0.742, 2.186, 24.806], [8.279, 4.039, 20.637], [2.495, 9.198, 21.152], [0.836, 3.838, 20.493], [6.317, 0.437, 22.992], [3.591, 3.932, 22.795], [1.063, 3.935, 22.99], [4.844, 7.435, 24.379], [9.503, 3.344, 19.208], [7.432, 9.186, 23.285], [2.179, 2.186, 23.277], [7.538, 8.93, 21.233], [5.99, 2.185, 24.806], [4.152, 4.005, 18.769], [5.316, 0.116, 16.015], [0.248, 0.928, 19.251], [4.844, 0.434, 24.378], [10.097, 3.934, 24.384], [9.693, 10.304, 13.062], [4.807, 1.953, 20.439], [1.066, 7.434, 22.992], [6.318, 7.436, 22.994], [4.506, 4.016, 20.762], [4.844, 3.935, 24.379], [5.991, 5.684, 24.807], [6.359, 7.197, 18.23], [9.66, 7.438, 20.818], [8.502, 7.547, 19.278], [7.431, 2.186, 23.284], [3.549, 2.183, 24.748], [3.551, 5.686, 24.749], [0.744, 5.684, 24.804], [10.096, 7.434, 24.384], [3.111, 0.248, 14.445], [6.502, 7.474, 20.286], [3.593, 7.431, 22.793], [5.743, 10.17, 19.195], [7.864, 9.332, 16.948], [8.842, 3.933, 22.802], [7.432, 5.686, 23.286], [5.991, 9.187, 24.806], [4.41, 10.47, 20.672], [3.005, 7.375, 18.424], [2.535, 2.029, 16.761], [7.406, 6.811, 15.644], [9.8, 7.517, 17.007], [5.948, 4.523, 16.328], [9.976, 9.424, 14.76], [9.667, 9.467, 16.504], [4.93, 1.91, 17.61], [0.94, 9.21, 17.579], [5.943, 3.551, 17.858], [0.941, 5.554, 17.455], [1.492, 3.891, 12.521], [1.176, 5.571, 10.491], [0.937, 7.585, 19.758], [6.505, 3.999, 19.592], [8.27, 5.297, 17.729], [3.996, 1.295, 15.722], [10.199, 3.242, 16.351], [7.988, 6.936, 17.418], [3.026, 0.208, 19.224], [1.488, 7.349, 17.423], [7.506, 5.885, 21.201], [10.024, 5.378, 20.802], [2.092, 7.421, 15.866], [1.272, 3.857, 16.719], [7.423, 2.339, 17.381], [4.876, 6.445, 14.357], [9.228, 1.951, 17.944], [6.366, 5.556, 14.84]]}, "structure_after_r2SCAN": {"cell_angstrom": [10.5, 10.5, 30.0], "elements": "O O O Si O O Si O O Si Si Si O O Si Si O Si O Si O Si Si Si O O Si O Si O O O Si Si O O Si O O Si O O Si O O O O O O O O O O Si O Si Si O O Si O O O O O O O O Si O O O O Hf Hf O O O O O O O O Hf Hf O O Hf O O O Hf O O O O Hf Hf O O O O Hf O Hf O O O Hf O Hf Hf O O O O O Hf Hf Hf O O O Hf Hf O O Hf O Hf O O O Hf O Hf O O O O Hf O Hf O O O O O O Ti O O Ti O O O O O O Mo O Mo O Mo O O O Mo O O Ti Ti", "tags": "0110111100111100010000100000110111010111101111010000110011100111100010102121122122212112121111111122221112222122121112211221221112222211211222111111111111111111111111111111", "positions_angstrom": [[9.99, 1.163, 5.39], [6.813, 1.193, 10.799], [4.083, 8.697, 13.042], [6.334, 0.602, 7.18], [10.124, 8.147, 9.368], [7.445, 5.173, 13.243], [7.889, 4.001, 12.201], [10.419, 8.809, 11.918], [8.33, 4.993, 7.883], [7.31, 4.896, 9.147], [0.201, 1.732, 9.287], [4.593, 9.114, 9.71], [8.497, 9.746, 10.596], [0.565, 2.898, 10.342], [10.016, 8.405, 7.771], [2.273, 7.023, 7.0], [2.165, 5.665, 6.102], [6.628, 7.331, 10.849], [5.89, 4.426, 8.466], [10.462, 2.546, 6.18], [2.137, 4.033, 8.172], [7.879, 7.685, 5.957], [2.352, 5.129, 11.693], [8.198, 4.75, 6.266], [9.816, 9.944, 7.27], [5.176, 10.099, 6.628], [4.969, 8.501, 6.85], [7.59, 0.715, 6.162], [6.759, 1.194, 12.416], [6.855, 6.426, 9.541], [8.616, 7.689, 7.395], [4.958, 2.723, 14.683], [0.366, 3.029, 11.967], [9.368, 8.401, 10.781], [2.608, 6.528, 8.525], [9.482, 3.77, 12.351], [9.007, 10.452, 5.945], [0.299, 1.535, 12.58], [7.688, 4.203, 10.564], [7.847, 0.477, 9.83], [2.838, 0.291, 11.894], [3.49, 7.952, 6.406], [4.396, 7.094, 12.971], [8.186, 7.436, 11.374], [9.154, 1.379, 9.596], [5.326, 0.573, 12.826], [8.546, 9.016, 5.193], [6.997, 2.758, 12.745], [6.987, 0.029, 8.545], [0.841, 7.789, 7.05], [8.214, 6.169, 5.423], [1.482, 3.083, 5.819], [5.9, 8.804, 10.631], [3.916, 10.31, 13.033], [6.249, 7.796, 6.112], [5.566, 3.624, 7.068], [2.334, 5.169, 9.341], [5.532, 6.704, 11.863], [1.364, 0.553, 9.582], [2.477, 4.132, 6.587], [10.492, 2.224, 7.762], [7.95, 0.348, 13.109], [4.17, 0.22, 9.554], [3.038, 8.794, 10.231], [3.043, 6.242, 12.639], [5.664, 2.043, 7.38], [4.088, 3.887, 6.439], [4.992, 8.235, 8.439], [2.7, 10.428, 10.308], [6.736, 4.058, 6.019], [3.409, 4.664, 10.489], [9.41, 3.754, 5.836], [4.105, 0.721, 22.674], [3.678, 2.481, 18.729], [2.692, 5.978, 23.159], [2.651, 4.545, 15.275], [3.069, 3.077, 20.725], [9.313, 2.479, 24.638], [9.315, 9.475, 24.64], [2.816, 5.761, 21.008], [1.577, 0.728, 22.874], [6.828, 4.229, 22.874], [1.255, 9.479, 24.686], [9.754, 1.119, 20.646], [10.609, 0.727, 24.266], [2.081, 3.742, 18.496], [5.315, 8.764, 20.584], [2.693, 9.478, 23.159], [10.254, 1.052, 16.568], [9.314, 5.979, 24.641], [10.865, 2.691, 21.252], [1.683, 10.016, 19.448], [8.202, 2.479, 21.121], [5.368, 6.299, 20.478], [8.74, 0.997, 18.867], [10.684, 9.778, 20.801], [3.669, 7.519, 20.409], [7.117, 0.623, 17.561], [9.356, 7.722, 22.681], [4.063, 9.476, 24.632], [9.357, 0.723, 22.683], [1.255, 2.479, 24.687], [8.804, 4.322, 20.517], [2.989, 9.476, 21.031], [1.348, 4.159, 20.384], [6.829, 0.73, 22.873], [4.104, 4.225, 22.676], [1.576, 4.228, 22.871], [5.356, 7.728, 24.261], [9.994, 3.657, 19.047], [7.945, 9.479, 23.166], [2.691, 2.479, 23.158], [8.059, 9.198, 21.104], [6.503, 2.478, 24.687], [4.661, 4.283, 18.679], [5.733, 0.347, 15.936], [0.719, 1.225, 19.106], [5.356, 0.727, 24.259], [10.609, 4.227, 24.265], [9.844, 10.376, 12.985], [5.302, 2.236, 20.314], [1.578, 7.727, 22.873], [6.83, 7.729, 22.876], [5.024, 4.296, 20.666], [5.356, 4.228, 24.26], [6.503, 5.978, 24.688], [6.814, 7.5, 18.114], [10.129, 7.74, 20.687], [8.977, 7.791, 19.142], [7.943, 2.479, 23.166], [4.062, 2.476, 24.629], [4.064, 5.979, 24.63], [1.256, 5.977, 24.685], [10.609, 7.727, 24.265], [3.384, 0.384, 14.483], [6.997, 7.743, 20.159], [4.106, 7.724, 22.674], [6.222, 10.469, 19.072], [8.314, 9.594, 16.852], [9.354, 4.226, 22.683], [7.944, 5.979, 23.168], [6.503, 9.48, 24.687], [4.897, 10.751, 20.555], [3.463, 7.647, 18.283], [2.983, 2.274, 16.694], [7.762, 7.088, 15.496], [10.229, 7.791, 16.88], [6.336, 4.776, 16.234], [10.358, 9.625, 14.673], [10.105, 9.75, 16.421], [5.399, 2.189, 17.487], [1.379, 9.498, 17.471], [6.427, 3.816, 17.771], [1.359, 5.855, 17.334], [1.63, 3.92, 12.507], [1.254, 5.608, 10.53], [1.408, 7.892, 19.625], [7.013, 4.284, 19.497], [8.68, 5.576, 17.547], [4.38, 1.489, 15.639], [10.698, 3.506, 16.224], [8.414, 7.222, 17.257], [3.503, 0.502, 19.124], [1.923, 7.641, 17.31], [8.024, 6.17, 21.084], [10.532, 5.684, 20.686], [2.482, 7.726, 15.738], [1.738, 4.158, 16.636], [7.89, 2.618, 17.257], [5.077, 6.608, 14.362], [9.706, 2.24, 17.816], [6.654, 5.822, 14.775]]}, "run_times": ["melt and quench of 2 cells with the learned potential PET-MAD, 64 runs (172 atoms): 2,129 to 6,232 s each on 4 vCPUs (AMD EPYC, Intel Xeon).", "r²SCAN relaxation, 128 runs (172 atoms): 163 to 1,168 s each on 16 vCPUs (AMD EPYC, Intel Xeon).", "HSE06 single point, 4 runs (172 atoms): 788 to 1,011 s each on 16 vCPUs (AMD EPYC)."]}